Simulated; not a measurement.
{"formula": "Ca2Sc2Si2O", "space_group": "I4/mmm", "property": "Seebeck coefficient against doping and temperature", "of": {"carriers": "holes"}, "method": {"name": "Boltzmann equation at a constant relaxation time, on HSE06's bands with spin–orbit coupling", "program": "The DFT code and BoltzTraP2 26.3.1", "known_error": "In our tests on five undoped semimetals at 300 K, it had the wrong sign in two, and missed the measured coefficients by 8 to 79 μV/K, while it gave another, Fe₂VAl, a false gap of about 1 eV. In later tests with the DFT code on ScAs and WSi₂, whose bands overlap by over 1 eV, it had the right signs, and missed their small coefficients by up to 7 μV/K. Our only test on a doped crystal whose bands overlap by over 0.1 eV in r²SCAN was Cu₃SbSe₄, which is really a semiconductor, and there it missed measured coefficients by up to 370 μV/K. Our tests had bands that were fitted to HSE06's levels at fewer k-points."}, "notes": ["Each mass is that of one parabolic band with as many holes and the same conductivity or Seebeck coefficient. Those are of the holes alone, and count the undoped crystal's own among them.", "The values without an axis are for grains of all orientations side by side.", "While one sign of carrier conducts, the coefficient depends on how the relaxation time changes with energy, and not on its length. The second set of values has scattering in proportion to the density of states, which in doped crystals missed measurements by more, nearly always falling short, and sometimes had the wrong sign. Among undoped semimetals it had the measured sign in CoSi, NbP, NbAs, TaAs and ScAs, but on r²SCAN's bands not in Fe₂VAl.", "Doping only moves the Fermi level in the static crystal's bands, which is crude at 10²¹ per cm³. Phonon drag and polarons are left out, and whether the crystal can be so doped or so heated isn't calculated."], "caution": "Some of these results are doubtful; see the notes after them.", "values": {"net_doping_per_cm3": [1e+18, 1e+19, 1e+20, 1e+21], "seebeck_coefficient_microvolt_per_K": {"300 K": [-18, -14, 32, 16], "600 K": [5, 8, 38, 34], "900 K": [17, 19, 40, 54]}, "seebeck_coefficient_with_scattering_by_density_of_states_microvolt_per_K": {"300 K": [49, 52, 63, -23], "600 K": [58, 59, 63, -25], "900 K": [53, 53, 54, -18]}, "seebeck_coefficient_by_axis_microvolt_per_K": {"a": {"300 K": [-65, -62, 14, 22], "600 K": [-37, -34, 11, 43], "900 K": [-20, -18, 12, 67]}, "c": {"300 K": [77, 75, 53, 4], "600 K": [106, 104, 84, 12], "900 K": [116, 115, 100, 22]}}, "conductivity_over_relaxation_time_1e18_per_ohm_m_s": {"300 K": [14, 14, 15, 66], "600 K": [19, 19, 21, 65], "900 K": [25, 25, 26, 63]}, "conductivity_over_relaxation_time_by_axis_1e18_per_ohm_m_s": {"a": {"300 K": [14, 14, 12, 68], "600 K": [20, 20, 20, 68], "900 K": [27, 27, 27, 66]}, "c": {"300 K": [14, 15, 21, 61], "600 K": [17, 18, 23, 59], "900 K": [20, 21, 25, 56]}}, "undoped_seebeck_coefficient_microvolt_per_K": {"300 K": -18, "600 K": 5, "900 K": 17}, "undoped_seebeck_coefficient_with_scattering_by_density_of_states_microvolt_per_K": {"300 K": 49, "600 K": 58, "900 K": 53}, "undoped_seebeck_coefficient_by_axis_microvolt_per_K": {"a": {"300 K": -66, "600 K": -38, "900 K": -21}, "c": {"300 K": 78, "600 K": 106, "900 K": 117}}, "undoped_conductivity_over_relaxation_time_1e18_per_ohm_m_s": {"300 K": 14, "600 K": 19, "900 K": 25}, "undoped_conductivity_over_relaxation_time_by_axis_1e18_per_ohm_m_s": {"a": {"300 K": 15, "600 K": 20, "900 K": 27}, "c": {"300 K": 14, "600 K": 17, "900 K": 20}}, "undoped_carriers_of_each_sign_per_cm3": {"300 K": 7e+19, "600 K": 1.1e+20, "900 K": 1.5e+20}, "fermi_level_below_the_valence_band_top_eV": {"300 K": [0.07, 0.08, 0.11, 0.48], "600 K": [0.09, 0.09, 0.13, 0.47], "900 K": [0.1, 0.1, 0.14, 0.45]}, "conductivity_mass_in_electron_masses": {"300 K": [0.28, 0.27, 0.27, 0.43], "600 K": [0.27, 0.27, 0.27, 0.44], "900 K": [0.29, 0.29, 0.3, 0.45]}, "seebeck_mass_in_electron_masses": {"300 K": [0.7, 0.71, 0.71, 0.54], "600 K": [0.65, 0.65, 0.63, 0.57], "900 K": [0.6, 0.6, 0.59, 0.62]}, "highest_power_factor_over_relaxation_time_1e10_W_per_m_K2_s": {"300 K": 4.9, "600 K": 11, "900 K": 18}, "doping_at_that_power_factor_per_cm3": {"300 K": 2e+20, "600 K": 3e+20, "900 K": 1e+21}, "seebeck_coefficient_at_that_power_factor_microvolt_per_K": {"300 K": 47, "600 K": 56, "900 K": 54}, "overlap_of_these_bands_eV": 0.1}, "structure": {"cell": {"a": 4.308, "c": 15.423}, "sites": [["Ca", "4e", 0, 0, 0.1716], ["Sc", "4c", 0, 0.5, 0], ["Si", "4e", 0, 0, 0.3762], ["O", "2a", 0, 0, 0]], "relaxed_in": "r²SCAN", "starting_structure": "a guess, made by putting other elements into a known structure and scaling its cell"}, "ground_state": {"method": "r²SCAN", "program": "dft", "energy_above_hull_meV_per_atom": 0, "magnetic_order": "none"}, "notes_on_the_results": {"notes": ["Those differ slightly, which adds to the error of any difference between the runs, and can by itself fail a check.", "HSE06's levels were calculated at every k-point. A rough fit to them, from r²SCAN's bands, served only to choose the first of those k-points.", "The bands have an overlap of 0.10 eV, against an overlap of 0.20 eV in r²SCAN with spin–orbit coupling. A narrow gap or an overlap can change much with the method, and these results with it.", "Within 0.3 eV of their top, the valence bands have maxima at a point near k = (0.05, 0, 0.01) (one valley) and at Γ (one valley, 0.08 eV lower). Here k is in the reciprocal axes of the conventional cell. Valleys with a barrier of under 15 meV between them count as one. Where two bands cross, the interpolation can make the crossing look like a valley.", "The sums count the calculated bands' states within 1.2 eV of the band edges, with BoltzTraP2's limit on the Fermi function's argument (fd._FD_XMAX) set to 60. For the second set, our script finds the mean squared velocity at each energy in bins of 0.005 meV, on up to eight randomly shifted k-meshes.", "BoltzTraP2 interpolated the bands from 489 k-points that symmetry leaves distinct, and misses further points near the edges by about 1 meV. As a check, the sums were repeated with those further points in the interpolation, and on a coarser mesh of the interpolated bands, each time with other random shifts. That changes the given tables of Seebeck coefficients and conductivities by 1% or less, with a coefficient's size taken as at least 86 μV/K and at most 500.", "If the real crystal has a gap, even HSE06 may leave it too narrow or closed, since the structure was relaxed without one, which can move the bonds that set it.", "The undoped crystal's own electrons and holes change the coefficient by 10 μV/K or more up to 10²⁰ per cm³ at 300 K, up to 10²⁰ at 600 K and up to 10²⁰ at 900 K, and the second set's often at heavier doping and lower temperature too. Those values, of which some even have their sign reversed, hang on the overlap, and on giving electrons and holes the same relaxation time.", "The undoped values hang on the overlap, and the coefficient above all on the assumption that electrons and holes have the same relaxation time. At 300 K the two sets disagree even in its sign, so the bands alone don't settle it.", "The highest power factor is sought among the dopings of 10¹⁷ to 10²¹ per cm³ that give the coefficient the carriers' own sign, and leave the Fermi level within 0.5 eV of the overlap. At 900 K it is still rising at one of those limits. At 300, 600 and 900 K its coefficient is under 100 μV/K in size, so the carriers' own conduction of heat would leave a poor thermoelectric.", "The remaining notes are on the crystal's structure and ground state.", "The ground state's bands, in r²SCAN, touch or overlap only slightly, and that functional can close a real gap."]}, "run_times": {"this_property": ["r²SCAN+SOC single point with band energies, 8 runs (7 atoms, 400 k-points): from 11 s (bands at 12 k-points) to 27 s (bands at 69 k-points) on 16 vCPUs (Intel Xeon), summing to 2.3 min.", "Gaussian-process model of a hybrid's correction to the bands, 5 runs: 2 s each on 4 vCPUs (Intel Xeon), summing to 10 s.", "HSE06+SOC single point with band energies, 4 runs (7 atoms, 75 k-points, light settings): from 37 s to 1.7 min (both of those: bands at 13 k-points) on 16 vCPUs, summing to 4.8 min.", "HSE06+SOC single point with band energies, 5 runs (7 atoms, 75 k-points, light settings): from 87 s (bands at 3 k-points) to 2.4 h (bands at 174 k-points) on 16 vCPUs (Intel Xeon), summing to 5.4 h.", "BoltzTraP2, band interpolation and Boltzmann transport, 3 runs (7 atoms, 7 bands): from 29 s (513 irreducible k-points) to 38 s (489 irreducible k-points) on 4 vCPUs (AMD EPYC), summing to 96 s.", "BoltzTraP2, band interpolation and search for valleys (7 atoms, 7 bands, 489 irreducible k-points): 20 s on 4 vCPUs (AMD EPYC).", "Together these used 88 vCPU-hours."]}}